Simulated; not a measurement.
{"formula": "YInF6", "space_group": "Fm-3m", "property": "orbital make-up of the electronic states", "method": {"name": "r²SCAN, with Löwdin's projections of the states", "program": "our DFT code", "known_error": "In our tests on 61 crystals, our DFT code and VASP agreed within 0.05 eV on a centre and 1 point on a share nine times in ten, but another choice of orbitals often changes a share by 10 to 60% of itself, and typically moves a centre by 0.1 eV, or by 0.3 for an early metal's d and 0.7 for a metal's p."}, "notes": ["Our DFT code projects the states on free atoms' orbitals, made orthogonal by Löwdin's method, and our own script averages over energy, so counts and shares are approximate.", "A shell's centre is the mean energy of the middle 80% of its filled states, over all its element's atoms, and its marks are the means around their 10% and 90% points. Its count includes its share of the bonds, so a formally empty shell has one too.", "What a shell has below the lowest energy that is counted, as in the 2s bands of N, O and F, is left out, so its count can be short.", "Energies are from the valence-band top, and states are counted down to −12 eV, or −17 for In 5s. A shell may have gaps between its marks, so its centre is a mean and needn't be a level. Weight in a distant band can pull a mark far out, and the centre too.", "The shares of the highest filled and the lowest empty state are means over any states that are degenerate with them. Those within 0.3 eV can differ, since a flatter band nearby can outweigh that state.", "The d shell of Y is wide enough to take in part of the neighbours' states, so its weight in the filled states can be too high.", "These states are calculated without spin–orbit coupling, which would split In 5p.", "The remaining notes are on the crystal's structure and ground state.", "The gap of a halide in r²SCAN is typically 25 to 35% too narrow, by our tests."], "caution": "Some of these results are doubtful; see the notes after them.", "structure": {"cell": {"a": 8.488}, "sites": [["Y", "4a", 0, 0, 0], ["In", "4b", 0.5, 0.5, 0.5], ["F", "24e", 0.2558, 0, 0]], "relaxed_in": "r²SCAN", "starting_structure": "a calculated one from the Alexandria database"}, "values": {"filled_shells": {"Y 4d": {"electrons_per_atom": 0.9, "centre_eV": -1.46, "lower_mark_eV": -3.0, "upper_mark_eV": -0.8}, "In 5s": {"electrons_per_atom": 0.4, "centre_eV": -3.81, "lower_mark_eV": -4.0, "upper_mark_eV": -3.5}, "In 5p": {"electrons_per_atom": 0.5, "centre_eV": -2.13, "lower_mark_eV": -2.7, "upper_mark_eV": -0.8}, "F 2p": {"electrons_per_atom": 5.6, "centre_eV": -0.91, "lower_mark_eV": -2.6, "upper_mark_eV": -0.2}}, "shares_within_0.3_eV_of_the_valence_band_top_percent": {"F 2p": 99, "the rest": 1}, "shares_within_0.3_eV_of_the_conduction_band_bottom_percent": {"In 5s": 41, "F 2p": 8, "In 5p": 1, "the rest": 50}, "shares_of_the_highest_filled_state_percent": {"F 2p": 100}, "shares_of_the_lowest_empty_state_percent": {"In 5s": 39, "F 2p": 6, "the rest": 55}}, "ground_state": {"method": "r²SCAN", "program": "our DFT code", "energy_above_hull_meV_per_atom": 53, "magnetic_order": "none"}, "notes_on_the_results": {"notes": ["The rest of the states lies in shells that aren't named, such as most elements' outer s, or in no orbital, as between the atoms. At the conduction-band bottom it is so large that the named shells are a poor description. Most metals' empty p shells aren't projected on, so their neighbours' counts and shares take in part of that weight."]}, "run_times": {"this_property": ["Our DFT code, r²SCAN single point with density of states (8 atoms, 5×5×5 k-mesh, 12×12×12 k-mesh for the density of states): 14 s on 4 vCPUs (AMD EPYC)."]}}